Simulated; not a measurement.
{"material": "amorphous SiO₂/largely crystalline HfO₂ with an oxide layer of 75% Ta and 25% Cs", "family": "dipole layers between amorphous silica and largely crystalline hafnia", "design": {"dopant": "Ta", "codopant": "Cs", "share": 25}, "added_cations_1e14_per_cm2": {"Cs": 1.81, "Ta": 5.44}, "method": "Learned potentials made this structure. NEP89 quenched the two films, and PET-MAD relaxed them, and then, with every mass set to 25 u, melted the middle of the stack at 5000 K, held it at 3200 K for 4.5 ps, cooled it to 1400 K in 9 ps and then to 100 K, and relaxed it. r²SCAN at 500 eV (PAW, Γ point, dipole correction) then relaxed it for up to 12 steps, towards 0.12 eV/Å. Atoms tagged 0 stayed where the potentials put them, and those tagged 2 moved as one body. The undoped stacks' and crystalline oxides' values were calculated beforehand in the DFT code, with the same PAW files. A threshold shift is the vacuum step of a blank, which is the same stack with a layer of HfO₂, less this stack's.", "check_against_measurements": "This method missed its check: for six elements, differences between mean shifts were 0.32 V off, where 0.25 was allowed and predicting no change gives 0.44. That supports a large change's direction, and not its size. The other quantities are unchecked. No measured shift was compared for Cs.", "limits": "There is no silicon channel, gate metal or fixed charge, and the layer was put at the interface by hand. The potentials have no explicit long-range electrostatics. PET-MAD's energies favour large dipoles more than r²SCAN's do, so it probably exaggerates differences between layers. The slab's free faces can set its gap. The melt's height is fixed by an assumed volume for each oxide, which the added thickness mostly repeats.", "note": "This is one small glass. Its step scatters from glass to glass by 0.6 to 1.2 V, depending on the layer, so only the mean of many is a prediction. A state's shares are as the DFT code divides it among the atoms, and another division would give other shares.", "zero_of_the_shifts": "The blank only adds HfO₂ to HfO₂, which should shift nothing, yet its vacuum step lies 0.26 ± 0.05 V from that of the stack with no layer, for an unknown cause. So the zero of these shifts is unsure by about that much, and those from the blank were mostly more negative than the measured ones.", "threshold_shift_of_all_cells_V": {"mean": -0.837, "standard_error": 0.093, "cells": 128, "mean_from_the_stack_with_no_layer": -0.572}, "r2SCAN": {"vacuum_step_hafnia_less_silica_eV": -0.173, "slab_gap_eV": 3.983, "highest_filled_state_shares": {"O": 0.95, "Si": 0.0, "Hf": 0.04, "Ta": 0.0, "Cs": 0.0}, "lowest_empty_state_shares": {"O": 0.36, "Si": 0.01, "Hf": 0.01, "Ta": 0.62, "Cs": 0.0}, "threshold_shift_V": -1.649, "largest_force_left_eV_per_angstrom": 0.096, "dopants": {"Cs": {"effective_coordination_number": 7.21, "oxygen_bond_angstrom": 3.159, "share_of_its_oxygens_on_Si": 0.23, "share_of_its_oxygens_on_Hf": 0.62}, "Ta": {"effective_coordination_number": 4.84, "oxygen_bond_angstrom": 1.935, "share_of_its_oxygens_on_Si": 0.13, "share_of_its_oxygens_on_Hf": 0.52}}, "Si_O_Si_bridges": 47, "oxygens_on_one_Si": 3, "O_O_bonds": 0}, "structure_from_the_learned_potentials": {"cell_angstrom": [10.5, 10.5, 30.0], "elements": "O O Si O O O O O O Si Si Si Si O O Si O Si O O O Si Si O O Si O O Si O O O O Si O Si Si O O Si O O O O O O O O Si O O O Si O O O O Si Si Si Si O Si Si O O O O O Si O O Hf O O Hf O Hf Hf O O O Hf Hf O O Hf O Hf O Hf O O O Hf O Hf O O O O O Hf O O O O O O O O O O O O O O O O Hf O O Hf Hf O O O Hf O O Hf Hf O O O Hf O O Hf Hf O Hf Hf Hf Ta Ta Ta O O O O O O O Ta Cs O O Ta O O O Cs O O O Ta O", "tags": "110010010100100011101110111010101001111001101001011001010110000100111010212121212121211122222212111112212222111211112111111211222211222212212122111111111111111111111111", "positions_angstrom": [[0.132, 2.744, 12.884], [4.259, 8.516, 9.974], [0.344, 5.976, 6.318], [9.718, 9.804, 5.506], [2.854, 2.395, 9.432], [4.152, 6.838, 8.005], [7.251, 0.693, 5.391], [9.189, 4.516, 11.361], [0.529, 8.757, 7.625], [6.857, 9.785, 11.478], [0.458, 9.596, 8.997], [3.5, 6.407, 6.578], [4.93, 5.236, 11.75], [6.832, 5.11, 6.868], [0.654, 3.058, 8.049], [5.507, 4.121, 6.736], [6.912, 10.182, 9.899], [9.44, 8.472, 11.334], [7.868, 5.552, 9.272], [6.113, 8.684, 8.01], [0.195, 2.435, 10.442], [4.399, 3.127, 9.615], [8.078, 5.601, 10.88], [4.323, 5.068, 6.121], [0.333, 8.65, 12.174], [1.637, 9.581, 11.781], [5.026, 3.894, 15.471], [5.189, 3.599, 8.244], [1.185, 2.089, 9.197], [5.562, 2.706, 5.864], [6.552, 5.388, 11.546], [8.28, 10.356, 7.594], [6.317, 0.554, 12.277], [6.818, 10.139, 8.277], [4.544, 0.043, 5.474], [1.534, 1.932, 13.373], [4.54, 2.982, 14.078], [5.836, 8.607, 11.928], [9.674, 9.016, 9.813], [5.759, 1.071, 6.028], [3.595, 9.379, 7.625], [4.127, 6.669, 11.928], [4.621, 1.484, 14.907], [9.48, 6.137, 7.247], [3.033, 2.639, 13.3], [8.721, 3.647, 7.598], [3.735, 7.748, 5.616], [1.652, 9.515, 10.147], [0.486, 8.895, 5.991], [8.141, 2.278, 11.638], [8.754, 7.012, 11.288], [1.92, 6.02, 6.795], [4.563, 8.34, 8.429], [5.542, 2.309, 10.492], [1.916, 9.595, 5.546], [4.203, 4.472, 10.525], [0.292, 7.362, 5.421], [4.317, 8.237, 11.542], [6.5, 2.084, 11.822], [8.717, 0.44, 6.122], [3.476, 9.358, 5.996], [0.119, 4.393, 5.839], [10.071, 3.192, 6.833], [9.663, 2.972, 11.586], [9.642, 1.796, 6.121], [0.574, 0.648, 8.621], [3.068, 8.958, 12.272], [1.535, 0.556, 12.449], [5.902, 2.887, 13.093], [8.234, 5.179, 7.735], [8.33, 9.427, 12.027], [5.866, 0.78, 7.624], [6.614, 5.829, 23.083], [8.324, 7.972, 18.782], [4.865, 6.943, 22.792], [6.698, 6.785, 19.138], [6.613, 4.456, 24.555], [4.879, 4.095, 20.496], [1.367, 3.166, 24.183], [6.673, 8.296, 20.652], [3.116, 4.457, 24.554], [6.519, 0.309, 20.862], [8.365, 8.416, 24.179], [3.064, 1.638, 19.349], [1.368, 9.671, 22.596], [1.447, 3.03, 18.761], [8.36, 4.13, 20.462], [10.136, 3.027, 20.622], [3.114, 5.829, 23.08], [3.114, 9.706, 24.555], [10.115, 0.583, 23.079], [10.115, 4.459, 24.556], [3.115, 2.016, 24.609], [6.615, 7.266, 24.608], [1.42, 9.49, 20.469], [1.366, 4.42, 22.599], [10.035, 6.731, 19.014], [10.083, 5.554, 20.905], [1.115, 5.54, 13.606], [1.343, 0.461, 19.121], [6.311, 6.199, 17.123], [8.363, 4.421, 22.6], [8.365, 3.165, 24.182], [1.438, 5.808, 19.164], [10.115, 2.018, 24.607], [3.114, 7.265, 24.605], [4.865, 1.694, 22.792], [10.115, 7.269, 24.607], [0.908, 9.698, 16.373], [3.119, 8.217, 20.787], [10.263, 8.256, 20.354], [8.363, 9.67, 22.595], [10.16, 1.733, 17.207], [10.098, 0.233, 20.959], [4.879, 7.847, 19.048], [4.577, 0.142, 18.845], [8.364, 6.945, 22.791], [3.206, 5.595, 20.937], [6.574, 5.568, 20.811], [6.62, 1.547, 19.214], [8.38, 0.225, 18.999], [8.248, 2.74, 18.918], [10.008, 1.538, 19.186], [6.615, 0.58, 23.082], [8.433, 5.466, 18.917], [3.051, 3.077, 20.786], [10.114, 9.709, 24.548], [1.366, 8.416, 24.179], [4.865, 9.667, 22.598], [1.366, 1.697, 22.792], [8.426, 9.349, 20.431], [1.323, 4.242, 20.478], [4.866, 4.418, 22.597], [6.616, 2.016, 24.608], [6.616, 9.707, 24.554], [4.866, 8.413, 24.181], [3.148, 0.297, 20.97], [8.365, 1.697, 22.791], [3.115, 0.58, 23.083], [1.171, 2.739, 16.633], [1.365, 6.946, 22.79], [4.878, 9.389, 20.464], [10.114, 5.831, 23.083], [4.866, 3.165, 24.181], [3.204, 6.809, 19.343], [4.69, 5.536, 16.558], [4.508, 0.696, 16.607], [4.308, 4.676, 13.18], [9.08, 6.5, 14.797], [1.888, 7.363, 15.043], [4.472, 6.627, 15.059], [1.278, 1.742, 14.932], [4.605, 5.302, 18.838], [0.236, 7.08, 17.063], [0.179, 6.07, 15.36], [8.573, 9.408, 15.999], [1.982, 8.359, 18.672], [0.072, 4.359, 16.14], [2.092, 8.46, 16.693], [3.756, 9.469, 16.382], [6.625, 3.03, 20.779], [4.879, 2.66, 19.036], [7.938, 3.244, 15.669], [3.078, 1.776, 17.197], [2.701, 4.72, 15.564], [3.241, 6.652, 17.334], [2.885, 5.822, 14.138], [6.273, 1.044, 17.149]]}, "structure_after_r2SCAN": {"cell_angstrom": [10.5, 10.5, 30.0], "elements": "O O Si O O O O O O Si Si Si Si O O Si O Si O O O Si Si O O Si O O Si O O O O Si O Si Si O O Si O O O O O O O O Si O O O Si O O O O Si Si Si Si O Si Si O O O O O Si O O Hf O O Hf O Hf Hf O O O Hf Hf O O Hf O Hf O Hf O O O Hf O Hf O O O O O Hf O O O O O O O O O O O O O O O O Hf O O Hf Hf O O O Hf O O Hf Hf O O O Hf O O Hf Hf O Hf Hf Hf Ta Ta Ta O O O O O O O Ta Cs O O Ta O O O Cs O O O Ta O", "tags": "110010010100100011101110111010101001111001101001011001010110000100111010212121212121211122222212111112212222111211112111111211222211222212212122111111111111111111111111", "positions_angstrom": [[0.015, 2.69, 12.806], [4.281, 8.58, 9.963], [0.344, 5.976, 6.318], [9.718, 9.804, 5.506], [2.824, 2.372, 9.402], [4.152, 6.838, 8.005], [7.251, 0.693, 5.391], [9.109, 4.511, 11.331], [0.529, 8.757, 7.625], [6.831, 9.775, 11.475], [0.458, 9.596, 8.997], [3.5, 6.407, 6.578], [4.886, 5.241, 11.64], [6.832, 5.11, 6.868], [0.654, 3.058, 8.049], [5.507, 4.121, 6.736], [6.908, 10.175, 9.896], [9.415, 8.481, 11.31], [7.846, 5.566, 9.247], [6.113, 8.684, 8.01], [0.121, 2.458, 10.38], [4.358, 3.094, 9.57], [8.035, 5.622, 10.858], [4.323, 5.068, 6.121], [0.317, 8.631, 12.129], [1.621, 9.542, 11.708], [4.795, 3.856, 15.274], [5.189, 3.599, 8.244], [1.162, 2.087, 9.197], [5.562, 2.706, 5.864], [6.502, 5.429, 11.478], [8.28, 10.356, 7.594], [6.276, 0.548, 12.255], [6.818, 10.139, 8.277], [4.544, 0.043, 5.474], [1.448, 1.897, 13.183], [4.38, 2.981, 13.857], [5.816, 8.593, 11.945], [9.653, 9.063, 9.804], [5.759, 1.071, 6.028], [3.595, 9.379, 7.625], [4.062, 6.666, 11.782], [4.439, 1.456, 14.593], [9.48, 6.137, 7.247], [2.892, 2.678, 13.033], [8.721, 3.647, 7.598], [3.735, 7.748, 5.616], [1.671, 9.404, 10.08], [0.486, 8.895, 5.991], [8.06, 2.261, 11.514], [8.722, 7.033, 11.222], [1.92, 6.02, 6.795], [4.563, 8.34, 8.429], [5.474, 2.228, 10.404], [1.916, 9.595, 5.546], [4.178, 4.467, 10.419], [0.292, 7.362, 5.421], [4.302, 8.246, 11.521], [6.434, 2.06, 11.731], [8.717, 0.44, 6.122], [3.476, 9.358, 5.996], [0.119, 4.393, 5.839], [10.071, 3.192, 6.833], [9.571, 2.964, 11.515], [9.642, 1.796, 6.121], [0.574, 0.648, 8.621], [3.046, 8.954, 12.25], [1.471, 0.563, 12.208], [5.803, 2.919, 12.934], [8.234, 5.179, 7.735], [8.308, 9.427, 12.02], [5.866, 0.78, 7.624], [6.364, 5.754, 22.681], [8.088, 7.94, 18.392], [4.615, 6.867, 22.39], [6.482, 6.758, 18.77], [6.363, 4.381, 24.153], [4.635, 4.029, 20.107], [1.116, 3.09, 23.781], [6.437, 8.239, 20.27], [2.866, 4.381, 24.152], [6.265, 0.235, 20.456], [8.115, 8.34, 23.777], [2.824, 1.59, 18.982], [1.118, 9.596, 22.194], [1.261, 3.024, 18.369], [8.118, 4.077, 20.067], [9.903, 2.974, 20.202], [2.864, 5.754, 22.678], [2.864, 9.631, 24.153], [9.865, 0.507, 22.677], [9.865, 4.384, 24.154], [2.865, 1.94, 24.208], [6.365, 7.19, 24.206], [1.159, 9.452, 20.074], [1.116, 4.345, 22.197], [9.788, 6.69, 18.624], [9.828, 5.496, 20.503], [0.954, 5.53, 13.212], [1.091, 0.437, 18.73], [6.076, 6.187, 16.785], [8.113, 4.345, 22.198], [8.115, 3.09, 23.78], [1.175, 5.768, 18.78], [9.865, 1.942, 24.205], [2.864, 7.19, 24.203], [4.615, 1.619, 22.39], [9.865, 7.193, 24.205], [0.576, 9.629, 15.953], [2.846, 8.162, 20.4], [10.015, 8.204, 19.967], [8.113, 9.595, 22.193], [9.944, 1.749, 16.818], [9.846, 0.178, 20.556], [4.633, 7.761, 18.695], [4.293, 0.056, 18.438], [8.114, 6.87, 22.389], [2.961, 5.536, 20.536], [6.31, 5.498, 20.396], [6.394, 1.491, 18.838], [8.145, 0.175, 18.602], [7.998, 2.699, 18.521], [9.749, 1.486, 18.782], [6.364, 0.504, 22.68], [8.195, 5.423, 18.522], [2.807, 3.017, 20.418], [9.864, 9.633, 24.146], [1.116, 8.34, 23.777], [4.614, 9.592, 22.196], [1.116, 1.622, 22.39], [8.186, 9.299, 20.04], [1.085, 4.196, 20.086], [4.616, 4.343, 22.195], [6.366, 1.94, 24.206], [6.366, 9.631, 24.152], [4.615, 8.338, 23.779], [2.905, 0.228, 20.57], [8.115, 1.621, 22.389], [2.864, 0.505, 22.681], [0.981, 2.752, 16.302], [1.114, 6.87, 22.388], [4.625, 9.32, 20.074], [9.864, 5.756, 22.681], [4.616, 3.089, 23.779], [2.924, 6.768, 18.96], [4.434, 5.52, 16.285], [4.267, 0.627, 16.28], [4.203, 4.652, 13.004], [8.861, 6.441, 14.316], [1.644, 7.336, 14.673], [4.244, 6.628, 14.763], [1.276, 1.603, 14.721], [4.273, 5.211, 18.41], [-0.03, 7.006, 16.657], [-0.051, 6.035, 14.932], [8.23, 9.379, 15.594], [1.689, 8.329, 18.292], [-0.136, 4.312, 15.676], [1.798, 8.445, 16.318], [3.46, 9.433, 15.982], [6.392, 2.968, 20.399], [4.648, 2.584, 18.677], [7.697, 3.329, 15.488], [2.884, 1.753, 16.857], [2.477, 4.701, 15.246], [2.955, 6.654, 16.964], [2.703, 5.813, 13.829], [6.045, 0.965, 16.805]]}, "run_times": ["melt and quench of 2 cells with the learned potential PET-MAD, 64 runs (168 atoms): 2,110 to 6,771 s each on 4 vCPUs (AMD EPYC, Intel Xeon).", "r²SCAN relaxation, 128 runs (168 atoms): 144 to 1,174 s each on 16 vCPUs (AMD EPYC, Intel Xeon).", "HSE06 single point, 4 runs (168 atoms): 467 to 1,101 s each on 16 vCPUs (AMD EPYC)."]}